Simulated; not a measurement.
{"formula": "Zn2GaSbO6", "space_group": "R3", "property": "spontaneous polarisation and its reversal", "method": {"name": "r²SCAN, by the Berry phase along a path from a relaxed non-polar structure, at 0 K", "program": "The DFT code, with our own scripts for that structure, the path, the branch and the barrier", "known_error": "In our tests on 22 ferroelectric phases, the polarisation at 0 K was typically 28% from the one measured at finite temperature and usually too high, by half or more in all five with barriers under 5 meV per atom. At worst it was 6.6 times the measured one in SrBi₂Ta₂O₉ and 3.5 times in Sn₂P₂S₆, or 1.9 and 2.3 times other published values, which we took up only after seeing those misses. No measurement tests the barrier or the field."}, "notes": ["The polarisation is the change from the reference, a non-polar structure halfway to the reversed crystal, on the one branch that the Berry phase follows over 6 points of a path from there to the crystal, which are interpolated and not relaxed. It is the charge that this route carries, and one that moves other atoms, or turns whole molecules, can give another size or the opposite sign.", "The reference was relaxed with its symmetry held, and is given with its own axes, origin and order of sites.", "The shifts of the crystal's sites run from the reference to the crystal, and are measured from the mean of the O atoms.", "The ideal field comes from the path's steepest slope of the energy against the polarisation, with the whole crystal turning over at once. Real crystals switch at far lower fields, by moving the walls between domains, if they don't break down first.", "Of three far references that were found, DFT was given only the one that a learned potential, PET-OMat, chose after relaxing each itself. No value here is the potential's.", "References were sought only in the crystal's primitive cell. An antipolar order that needs a larger cell wasn't tried, and could lie far lower, even below the crystal.", "The values leave out spin–orbit coupling.", "The remaining notes are on the crystal's structure and ground state.", "The gap of an oxide of Zn, Cd, In or tetravalent Sn in r²SCAN is often half the real one."], "caution": "Some of these results are doubtful; see the notes after them.", "values": {"spontaneous_polarisation_μC_per_cm2": 54.2, "switching_barrier_upper_bound_meV_per_atom": 15.9, "polar_well_depth_upper_bound_meV_per_atom": 14.7, "ideal_switching_field_upper_bound_MV_per_cm": 13.0, "its_components_along_the_axes_μC_per_cm2": {"c": 54.2}, "quanta_between_branches_μC_per_cm2": {"c": 209}, "shifts_along_the_polarisation_Å": {"Zn1": 0.86, "Zn2": 0.29, "Ga": 0.19, "Sb": 0.14, "O1": -0.04, "O2": 0.04}, "reference_band_gap_eV": 2.26, "reference_energy_above_the_crystal_meV_per_atom": 14.7, "reference_structure": {"space_group": "R-3", "cell": {"a": 5.165, "c": 13.628}, "sites": [["Zn", "6c", 0, 0, 0.2704], ["Ga", "3a", 0, 0, 0], ["Sb", "3b", 0, 0, 0.5], ["O", "18f", 0.007, 0.3755, 0.2529]]}}, "structure": {"cell": {"a": 5.153, "c": 13.606}, "sites": [["Zn", "3a", 0, 0, 0], ["Zn", "3a", 0, 0, 0.4988], ["Ga", "3a", 0, 0, 0.2207], ["Sb", "3a", 0, 0, 0.7173], ["O", "9b", 0.0441, 0.3502, 0.7903], ["O", "9b", 0.0438, 0.6926, 0.2902]], "relaxed_in": "r²SCAN", "starting_structure": "a calculated one from the Alexandria database"}, "ground_state": {"method": "r²SCAN", "program": "dft", "energy_above_hull_meV_per_atom": 42, "magnetic_order": "none"}, "notes_on_the_results": {"notes": ["The path has a hump, 63% of the way from the crystal to the reference. It may be far smaller or absent on a better path, and another route could be easier. Without the hump, the barrier would be the reference's own height.", "The path has a gap at every point that was calculated.", "Another reference, in space group R32, lies 313 meV per atom above the crystal. Its unrelaxed path's barrier is 313 meV per atom. By that route the polarisation would be 155 μC/cm² along −c, since other atoms end in other places, and so more or less charge is carried across the crystal.", "The search went on to far references, which take a large shear, or a shift of over 1.2 Å for some atom or 0.56 Å as a root mean square. Their paths' values are printed only for comparison, since a real crystal may well not switch by so long a route.", "A far one, in space group R-3m, lies 467 meV per atom above the crystal. Its unrelaxed path's barrier is 467 meV per atom, and it carries 54.2 μC/cm²."]}, "run_times": {"this_property": ["r²SCAN relaxation, 5 runs (10 atoms): from 10 s (162 k-points, 2 steps) to 15 s (108 k-points, 10 steps) on 4 vCPUs (AMD EPYC), summing to 61 s.", "r²SCAN single point, 3 runs (10 atoms, 7×7×7 k-mesh): 10 s each on 4 vCPUs (AMD EPYC), summing to 30 s.", "r²SCAN single point with band energies, 6 runs (10 atoms): from 6 s (98 k-points, bands at 3 k-points) to 20 s (6×6×6 k-mesh, bands at 111 k-points) on 4 vCPUs (AMD EPYC), summing to 71 s.", "r²SCAN single point with Berry-phase polarisation, 22 runs (10 atoms): from 13 s (7×7×7 k-mesh) to 34 s (9×9×9 k-mesh) on 4 vCPUs (AMD EPYC), summing to 8.6 min.", "The learned potential PET-OMat, screening of polarisation-switching paths (10 atoms, 3 paths): 14 s on 4 vCPUs (Intel Xeon).", "Together these used 46 vCPU-minutes."]}}